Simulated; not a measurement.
{"formula": "CsLiBeBr4", "space_group": "P2_1/m", "property": "refractive index and optical absorption", "method": {"name": "r²SCAN+rVV10 by independent particles, moved to HSE06's gap, without excitons, local fields, phonons or spin–orbit coupling", "program": "dft", "known_error": "In our tests on 54 crystals with direct gaps over 1.2 eV, it missed the refractive index measured below the gap by 3% on average, while Abbe numbers were about a quarter too high, and absorption near the edge was often only half the measured."}, "notes": ["The onsets rest on HSE06's gap, which is too narrow in such halides, and leave out excitons, which lower a real edge and so take back part of that error. In our tests on five, that gap lay from 1.5 eV under the measured edge of absorption to 0.3 above it.", "The remaining notes are on the crystal's structure and ground state.", "The gap of a halide in r²SCAN+rVV10 is typically 25 to 35% too narrow, by our tests."], "structure": {"cell": {"a": 5.961, "b": 7.324, "c": 9.533, "beta": 106.8}, "sites": [["Cs", "2e", 0.2269, 0.25, 0.3862], ["Li", "2e", 0.6197, 0.25, 0.9949], ["Be", "2e", 0.13, 0.25, 0.7952], ["Br", "2e", 0.0439, 0.25, 0.9993], ["Br", "2e", 0.8286, 0.25, 0.6044], ["Br", "4f", 0.3584, 0.0103, 0.7913]], "relaxed_in": "r²SCAN+rVV10", "starting_structure": "a calculated one from the Alexandria database"}, "values": {"refractive_index_at_long_wavelengths": 1.77, "electronic_permittivity": 3.13, "refractive_index_at_589_nm": 1.8, "birefringence_at_long_wavelengths": 0.008, "birefringence_at_589_nm": 0.008, "abbe_number": 40, "onset_of_direct_absorption_at_1_per_μm_eV": 6.07, "onset_above_band_gap_eV": 0.55, "onset_of_direct_absorption_at_10_per_μm_eV": 6.86, "direct_absorption_at_589_nm_per_μm": 0, "efficiency_of_an_ideal_solar_cell_0.5_μm_thick_by_direct_absorption_percent": 0.0}, "ground_state": {"method": "r²SCAN+rVV10", "program": "dft", "energy_above_hull_meV_per_atom": 18, "magnetic_order": "none"}, "notes_on_the_results": {"notes": ["Every transition is moved up by 0.53 eV, which makes the least direct gap 5.53 eV, as in HSE06. That is also its band gap, to within 0.02 eV.", "The transition across r²SCAN+rVV10's least direct gap, at Γ, is allowed: its Kane energy 2|p|²/m is 1.10 eV, as a mean over polarisations.", "Direct absorption that is under 1 per μm, but can still matter in a thick piece, begins at the least direct gap of 5.53 eV.", "Some polarisation reaches 1 per μm at 5.61 eV, and at 6.44 eV all of them do, a spread of 0.83 eV. The first polarisation lies along b and the last at 49° from a, 90° apart.", "Up to 13 eV, the mean ε₂, smoothed by 0.1 eV, has a peak of 5.5 at 9.5 eV."]}, "run_times": {"this_property": ["HSE06 single point with band energies (14 atoms, 16 k-points, bands at 2 k-points): 21 s on 16 vCPUs (Intel Xeon).", "r²SCAN+rVV10 single point with independent-particle optics (14 atoms, 54 k-points, 113 bands, k·p interpolation between the k-points): 94 s on 4 vCPUs (Intel Xeon).", "r²SCAN+rVV10 single point with independent-particle optics (14 atoms, 54 k-points, 1 k-point for the optics, 40 empty bands): 40 s on 4 vCPUs (Intel Xeon).", "Together these used 15 vCPU-minutes."]}}